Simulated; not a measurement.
{"formula": "CoRh4Ga5", "space_group": "P4/mmm", "property": "Bader charges", "method": {"name": "r²SCAN, with Bader's analysis of the density", "program": "our DFT code", "known_error": "In our tests on over 100 crystals, our DFT code's and VASP's mean charges of an element differed by 0.01 e in the median, and by about 0.3 e at most, in perchlorates, where our DFT code's match a calculation with all the electrons."}, "notes": ["Sites are numbered by element in the order of the structure's list, and are given only where an element's atoms differ by 0.05 e or more.", "A Bader charge is not an oxidation state: in a salt it's usually smaller, and in an alloy it also counts how the atoms share the space.", "Our own script averages the atoms' charges, and gives any maximum of the density on a bond between two like atoms of a non-metal or metalloid to those atoms.", "Electrons between the atoms, as in an electride, count as an atom's unless the density has a maximum there.", "The remaining notes are on the crystal's structure and ground state.", "r²SCAN can give a metal moments that are too large, or that the real one lacks, and can choose the wrong order."], "caution": "The crystal's structure or ground state is in some doubt; see the notes after the results.", "structure": {"cell": {"a": 2.976, "c": 14.918}, "sites": [["Co", "1a", 0, 0, 0], ["Rh", "2g", 0, 0, 0.1959], ["Rh", "2g", 0, 0, 0.3988], ["Ga", "1d", 0.5, 0.5, 0.5], ["Ga", "2h", 0.5, 0.5, 0.0909], ["Ga", "2h", 0.5, 0.5, 0.2956]], "relaxed_in": "r²SCAN", "starting_structure": "a calculated one from the Alexandria database"}, "values": {"mean_charges_e": {"Co": -0.25, "Rh": -0.68, "Ga": 0.59}, "charges_of_unlike_sites_e": {"Ga1": 0.68, "Ga2": 0.46, "Ga3": 0.68}, "mean_basin_volumes_Å3": {"Co": 12.2, "Rh": 16.2, "Ga": 11.0}}, "ground_state": {"method": "r²SCAN", "program": "our DFT code", "energy_above_hull_meV_per_atom": 0, "magnetic_order": "ferromagnetic", "kind_of_order_is_decided_in_this_method": false}, "notes_on_the_results": {"notes": ["The remaining notes are on the crystal's structure and ground state.", "The magnetic order is undecided, since the lowest states are too close to rank with confidence."]}, "run_times": {"this_property": ["Our DFT code, r²SCAN single point with Bader charges (10 atoms, 784 k-points, spin-polarised): 59 s on 16 vCPUs (AMD EPYC)."]}}